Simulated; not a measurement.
{"molecule": "SeBr(NH2)", "what": "The cross section and rate for the ionisation of amidobromoselenium by electrons, with its polarisability, in the gas", "formula": "H2BrNSe", "ligands": {"NH2": "amido"}, "about": "Each species is calculated as one molecule in vacuum, in its lowest form found. Molecules are chosen to fill series, and some have never been made.", "series": ["The ions of MBr(NH2), in the gas", "The ions of Se(NH2)X, in the gas", "The ions of SeBrX, in the gas", "The ions of SeBr₂₋ₙ(NH2)ₙ, in the gas"], "method": {"structure": "The lowest form found of the neutral, a singlet, from starts that the learned potential OrbMol-v2 proposed. It was relaxed in ωB97X-D3(BJ), in PySCF.", "cross_section": "The binary-encounter-Bethe (BEB) model of Kim and Rudd (Phys. Rev. A 50, 3954), a formula with no fitted constant, on the binding and kinetic energies of Hartree–Fock orbitals from PySCF 2.15.1. Those are in def2-TZVP. The level with the largest share (94%) of the orbital that ωB97X-D3(BJ)'s ion lacks is moved to ωB97M-V's vertical ionisation energy, as is any that lies above that, and the others keep Hartree–Fock's energies, which are often too deep. The rates depend strongly on those levels, so they're rougher than the peak. It's the total over all the ions that a collision gives, but leaves out excitation followed by autoionisation. Orbitals of like energies are listed together. Atoms beyond Ne have that basis uncontracted, and SBKJC core potentials, after Huo and Kim (Chem. Phys. Lett. 319, 576). Ionisation from those cores is left out.", "on_G₀W₀'s_levels": "The same sum, on ωB97X-D3(BJ)'s orbitals in that basis, with their binding energies from PySCF's G₀W₀ (density-fitted, by analytic continuation), and with no level moved. Each estimates a band of the photoelectron spectrum, without spin–orbit coupling, though beyond about 20 eV a real band often breaks up into satellites. Levels that DFT puts deeper than 40 eV only keep DFT's energies, and are marked so. A level's make-up is Löwdin's, in the free atoms' orbitals.", "dipole_and_polarisability": "ωB97M-V without its VV10 term, in PySCF, with all electrons in x2c-TZVPPall and diffuse functions. The polarisability is the electronic part alone, from the dipole in small static fields."}, "checks_against_measurements": ["On 13 measured peak cross sections of main-group molecules (etchants, CO2 and halides of Si, Ga, Ge and Sn), BEB on Hartree–Fock's levels is off by a mean of 1.54 Å² (20.6%), and it misses the limits that were set beforehand (20% in values, 50% in their differences, and 85% of those with the right sign). Its mean signed error is -9.8%, and its largest is 3.71 Å². Its differences between related molecules are 38% off, and 10 of the 11 that are clearly not zero have the right sign. On those 13, BEB on G₀W₀'s levels is off by 22.7%, and misses the limits too. On 7 more (alcohols, oxides of nitrogen and C2H2), which are too few to judge, the two are off by 12.5% and 20.6%, or 16.1% and 19.5% with a rough value for SiMe4.", "The rates, and the cross sections away from the peak, aren't checked.", "On 240 measured photoelectron bands up to 20 eV, of 50 small closed-shell molecules with no metal (matched in order), G₀W₀ is off by a mean of 0.24 eV (1.6%) and at most 1.0 eV, which passes the limit of 3% that was set beforehand. On 58 measured first bands of closed shells, many with heavy atoms, G₀W₀ is off by a mean of 0.15 eV (1.3%) and at most 0.5 eV, which passes the limit of 3% that was set beforehand. Radicals' aren't checked.", "On 16 measured polarisabilities (of hydrides, halides, three metallocenes and OsO4), ωB97M-V is off by a mean of 0.31 Å³ (3.6%), which passes the limit of 6% that was set beforehand, as do its trends. It had no case like this one, so this counts as unchecked."], "vertical_ionisation_energy_eV": {"ωB97M-V": 8.97, "PBE0-D3(BJ)": 8.82, "r²SCAN-D4": 8.72, "B2GP-PLYP-D3(BJ)": 8.89, "CCSD(T)": 8.97}, "Hartree–Fock_orbitals_[binding_eV,kinetic_eV,electrons]": [[9.3, 19.0, 2, "moved to the ionisation energy"], [11.2, 24.0, 2], [11.5, 27.2, 2], [12.2, 16.7, 2], [13.9, 26.8, 2], [16.1, 29.7, 2], [19.1, 35.1, 2], [23.8, 20.6, 2], [28.3, 15.0, 2], [32.7, 43.0, 2], [424.5, 601.9, 2]], "BEB_cross_section_Å²": {"10 eV": 0.237, "12 eV": 0.839, "15 eV": 2.46, "20 eV": 4.94, "30 eV": 8.04, "50 eV": 10.3, "70 eV": 10.5, "100 eV": 9.91, "200 eV": 7.53, "500 eV": 4.27, "1000 eV": 2.55}, "its_peak": {"eV": 64, "Å²": 10.5}, "BEB_rate_coefficient_for_Maxwellian_electrons_m³_per_s": {"kT = 2 eV": {"value": 4.6e-16, "with_the_methods'_highest_and_lowest_ionisation_energies": [4.6e-16, 5.1e-16]}, "kT = 3 eV": {"value": 3.2e-15, "with_the_methods'_highest_and_lowest_ionisation_energies": [3.2e-15, 3.5e-15]}, "kT = 5 eV": {"value": 1.8e-14, "with_the_methods'_highest_and_lowest_ionisation_energies": [1.8e-14, 1.9e-14]}, "kT = 10 eV": {"value": 8.5e-14, "with_the_methods'_highest_and_lowest_ionisation_energies": [8.5e-14, 8.7e-14]}}, "on_G₀W₀'s_levels": {"G₀W₀_levels_[binding_eV,kinetic_eV,electrons,make-up]": [[9.0, 19.3, 2, "67% Se 4p, 30% Br 4p"], [10.5, 29.9, 2, "61% Br 4p, 38% N 2p"], [11.0, 26.1, 2, "59% Br 4p, 23% N 2p"], [11.4, 16.8, 2, "70% Br 4p, 28% Se 4p"], [13.0, 24.0, 2, "38% Se 4p, 32% N 2p"], [15.2, 29.8, 2, "39% N 2p, 28% Se 4p"], [17.8, 35.6, 2, "65% N 2p, 29% H 1s"], [21.3, 21.8, 2, "49% Se 4s"], [24.5, 16.8, 2, "74% Br 4s"], [28.4, 41.3, 2, "52% N 2s, 20% H 1s"], [393.2, 601.4, 2, "100% N 1s", "DFT's"]], "BEB_cross_section_Å²": {"10 eV": 0.238, "12 eV": 1.08, "15 eV": 2.92, "20 eV": 5.63, "30 eV": 9.04, "50 eV": 11.4, "70 eV": 11.5, "100 eV": 10.8, "200 eV": 8.16, "500 eV": 4.6, "1000 eV": 2.74}, "its_peak": {"eV": 62, "Å²": 11.6}, "BEB_rate_coefficient_for_Maxwellian_electrons_m³_per_s": {"kT = 2 eV": 5.4e-16, "kT = 3 eV": 3.8e-15, "kT = 5 eV": 2.1e-14, "kT = 10 eV": 9.6e-14}, "agreement": "Its first level, at 8.96 eV, is within 1% of ωB97M-V's vertical ionisation energy without its spin–orbit shift. Its peak is 10% above that on Hartree–Fock's levels, and its rate at kT = 3 eV is 17% above theirs."}, "in_ωB97M-V": {"dipole_moment_D": 1.83, "mean_polarisability_Å³": 9.32}, "atoms_in_ωB97X-D3(BJ)_Å": "Se 0.000 0.000 0.000; Br -2.094 -1.012 0.230; N 0.466 0.415 1.679; H -0.113 1.117 2.116; H 0.628 -0.379 2.281", "run_times": ["ωB97X-D3(BJ) relaxations of a neutral species, with its vibrations, and its single points in four functionals and with spin–orbit coupling, and its ions at that structure, its Hartree–Fock orbitals and its dipole in small fields, in PySCF (5 atoms): 209 s on 4 vCPUs (AMD EPYC).", "ωB97X-D3(BJ) single points of a neutral and its cation, with the neutral's Hartree–Fock orbitals and G0W0 levels, in PySCF (5 atoms): 37 s on 4 vCPUs (Intel Xeon)."]}